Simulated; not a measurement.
{"formula": "Ca2MnTaO6", "space_group": "P2_1/m", "property": "infrared spectrum", "method": {"name": "r²SCAN+U (U = 1.7 eV on Mn), from the harmonic vibrations at Γ and the Born charges, with those charges from Berry phases, and with the electronic permittivity in HSE06", "program": "dft", "known_error": "In our tests of r²SCAN on 200 measured infrared and Raman lines of 41 crystals, half of the frequencies were within 1.6% and nine in ten within 7%, soft ones worst, but no intensity was compared with a measurement; none of those tests was on a magnet."}, "notes": ["In our tests HSE06's electronic permittivity was 5% below the measured one in MnO, and 7 to 25% below PBEsol+U's in four oxides.", "By symmetry, the optical modes are 14Ag + 10Bg, seen in Raman spectra alone; and 15Au + 18Bu, seen in infrared spectra alone.", "Only a few kinds of bond are examined in naming a mode's motion, so it may also stretch others.", "The lines are at their harmonic, transverse frequencies. Stability away from Γ wasn't calculated. Intensities are areas, averaged over directions and for a mole of the formula as it's written. A relative one has the largest as 100, and is null where symmetry forbids the line. Brackets give the direction of the field that is absorbed. Only the main shares of the kinetic energy are given.", "The values leave out spin–orbit coupling.", "The remaining notes are on the crystal's structure and ground state.", "A real form can lie above another if it is made at high pressure or temperature. DFT can also misrank two forms, as r²SCAN puts rutile above anatase, and hcp Co above bcc.", "In our tests on oxides, the gap in r²SCAN with a U missed measured ones by 0.5 eV on average, and was about as often too wide as too narrow.", "r²SCAN+U can choose the wrong magnetic order, or give one to a crystal that really has none."], "caution": "Some of these results are doubtful; see the notes after them.", "structure": {"cell": {"a": 5.46, "b": 7.622, "c": 5.68, "beta": 94.12}, "sites": [["Ca", "2e", 0.0058, 0.25, 0.4323], ["Ca", "2e", 0.4818, 0.25, 0.9527], ["Mn", "2a", 0, 0, 0], ["Ta", "2d", 0.5, 0, 0.5], ["O", "2e", 0.5976, 0.25, 0.5288], ["O", "2e", 0.9078, 0.25, 0.0242], ["O", "4f", 0.2193, 0.0476, 0.6855], ["O", "4f", 0.296, 0.0481, 0.2025]], "relaxed_in": "r²SCAN+U (U = 1.7 eV on Mn)", "starting_structure": "a calculated one from the Materials Project"}, "values": {"infrared_active_lines": 33, "strongest_line_cm-1": 579, "its_intensity_km_per_mol": 1123, "total_intensity_km_per_mol": 11753, "highest_polar_longitudinal_frequency_cm-1": 781, "lines": [{"frequency_cm-1": 107, "symmetry": "Au (∥ b)", "relative_intensity": 0, "raman_active": false, "kinetic_energy": "Ta 54%, O 17%, Ca 16%"}, {"frequency_cm-1": 120, "symmetry": "Au (∥ b)", "relative_intensity": 12, "raman_active": false, "kinetic_energy": "Ta 65%, O 23%"}, {"frequency_cm-1": 127, "symmetry": "Bu (⊥ b)", "relative_intensity": 3, "raman_active": false, "kinetic_energy": "Ca 39%, Mn 31%, Ta 21%"}, {"frequency_cm-1": 135, "symmetry": "Bu (⊥ b)", "relative_intensity": 5, "raman_active": false, "kinetic_energy": "Ca 58%, Ta 24%"}, {"frequency_cm-1": 141, "symmetry": "Au (∥ b)", "relative_intensity": 7, "raman_active": false, "kinetic_energy": "Ta 39%, Mn 37%"}, {"frequency_cm-1": 161, "symmetry": "Ag", "relative_intensity": null, "raman_active": true, "kinetic_energy": "O 61%, Ca 39%"}, {"frequency_cm-1": 165, "symmetry": "Au (∥ b)", "relative_intensity": 21, "raman_active": false, "kinetic_energy": "Ca 54%, O 22%, Mn 16%"}, {"frequency_cm-1": 168, "symmetry": "Au (∥ b)", "relative_intensity": 18, "raman_active": false, "kinetic_energy": "Ca 59%, Ta 23%"}, {"frequency_cm-1": 171, "symmetry": "Ag", "relative_intensity": null, "raman_active": true, "kinetic_energy": "Ca 80%, O 20%"}, {"frequency_cm-1": 185, "symmetry": "Bg", "relative_intensity": null, "raman_active": true, "kinetic_energy": "Ca 56%, O 44%"}, {"frequency_cm-1": 193, "symmetry": "Bu (⊥ b)", "relative_intensity": 30, "raman_active": false, "kinetic_energy": "Ta 58%, O 30%"}, {"frequency_cm-1": 195, "symmetry": "Ag", "relative_intensity": null, "raman_active": true, "kinetic_energy": "Ca 87%"}, {"frequency_cm-1": 205, "symmetry": "Au (∥ b)", "relative_intensity": 47, "raman_active": false, "kinetic_energy": "O 69%, Mn 17%"}, {"frequency_cm-1": 205, "symmetry": "Bu (⊥ b)", "relative_intensity": 34, "raman_active": false, "kinetic_energy": "Ca 56%, O 24%, Mn 16%"}, {"frequency_cm-1": 209, "symmetry": "Ag", "relative_intensity": null, "raman_active": true, "kinetic_energy": "O 87%"}, {"frequency_cm-1": 214, "symmetry": "Bg", "relative_intensity": null, "raman_active": true, "kinetic_energy": "O 63%, Ca 37%"}, {"frequency_cm-1": 216, "symmetry": "Bu (⊥ b)", "relative_intensity": 56, "raman_active": false, "kinetic_energy": "Mn 42%, O 27%, Ca 24%"}, {"frequency_cm-1": 225, "symmetry": "Bu (⊥ b)", "relative_intensity": 50, "raman_active": false, "kinetic_energy": "Ca 61%, O 25%"}, {"frequency_cm-1": 231, "symmetry": "Bg", "relative_intensity": null, "raman_active": true, "kinetic_energy": "Ca 82%, O 18%"}, {"frequency_cm-1": 233, "symmetry": "Ag", "relative_intensity": null, "raman_active": true, "kinetic_energy": "Ca 84%, O 16%"}, {"frequency_cm-1": 234, "symmetry": "Au (∥ b)", "relative_intensity": 1, "raman_active": false, "kinetic_energy": "Mn 64%"}, {"frequency_cm-1": 261, "symmetry": "Bu (⊥ b)", "relative_intensity": 44, "raman_active": false, "kinetic_energy": "O 86%"}, {"frequency_cm-1": 266, "symmetry": "Ag", "relative_intensity": null, "raman_active": true, "kinetic_energy": "Ca 72%, O 28%"}, {"frequency_cm-1": 271, "symmetry": "Bu (⊥ b)", "relative_intensity": 50, "raman_active": false, "kinetic_energy": "O 56%, Mn 31%"}, {"frequency_cm-1": 285, "symmetry": "Au (∥ b)", "relative_intensity": 5, "raman_active": false, "kinetic_energy": "O 74%"}, {"frequency_cm-1": 297, "symmetry": "Au (∥ b)", "relative_intensity": 82, "raman_active": false, "kinetic_energy": "O 54%, Mn 40%"}, {"frequency_cm-1": 303, "symmetry": "Ag", "relative_intensity": null, "raman_active": true, "kinetic_energy": "O 91%"}, {"frequency_cm-1": 310, "symmetry": "Au (∥ b)", "relative_intensity": 21, "raman_active": false, "kinetic_energy": "O 56%, Mn 22%, Ta 16%"}, {"frequency_cm-1": 312, "symmetry": "Bu (⊥ b)", "relative_intensity": 6, "raman_active": false, "kinetic_energy": "Mn 37%, O 27%, Ca 22%"}, {"frequency_cm-1": 315, "symmetry": "Bu (⊥ b)", "relative_intensity": 48, "raman_active": false, "kinetic_energy": "O 59%, Ca 35%"}, {"frequency_cm-1": 316, "symmetry": "Bg", "relative_intensity": null, "raman_active": true, "kinetic_energy": "O 88%"}, {"frequency_cm-1": 324, "symmetry": "Bu (⊥ b)", "relative_intensity": 3, "raman_active": false, "kinetic_energy": "O 61%, Ca 18%"}, {"frequency_cm-1": 331, "symmetry": "Bg", "relative_intensity": null, "raman_active": true, "kinetic_energy": "O 94%"}, {"frequency_cm-1": 336, "symmetry": "Ag", "relative_intensity": null, "raman_active": true, "kinetic_energy": "O 92%"}, {"frequency_cm-1": 361, "symmetry": "Bu (⊥ b)", "relative_intensity": 30, "raman_active": false, "kinetic_energy": "O 40%, Ta 24%, Mn 20%"}, {"frequency_cm-1": 367, "symmetry": "Ag", "relative_intensity": null, "raman_active": true, "kinetic_energy": "O 95%"}, {"frequency_cm-1": 378, "symmetry": "Au (∥ b)", "relative_intensity": 17, "raman_active": false, "kinetic_energy": "Mn 46%, O 44%"}, {"frequency_cm-1": 387, "symmetry": "Bu (⊥ b)", "relative_intensity": 86, "raman_active": false, "kinetic_energy": "O 84%"}, {"frequency_cm-1": 424, "symmetry": "Bu (⊥ b)", "relative_intensity": 8, "raman_active": false, "kinetic_energy": "O 87%"}, {"frequency_cm-1": 441, "symmetry": "Bg", "relative_intensity": null, "raman_active": true, "kinetic_energy": "O 100%"}, {"frequency_cm-1": 453, "symmetry": "Bu (⊥ b)", "relative_intensity": 13, "raman_active": false, "kinetic_energy": "O 70%, Mn 23%"}, {"frequency_cm-1": 453, "symmetry": "Ag", "relative_intensity": null, "raman_active": true, "kinetic_energy": "O 99%"}, {"frequency_cm-1": 457, "symmetry": "Au (∥ b)", "relative_intensity": 33, "raman_active": false, "kinetic_energy": "O 94%", "motion": "stretches Mn–O"}, {"frequency_cm-1": 468, "symmetry": "Ag", "relative_intensity": null, "raman_active": true, "kinetic_energy": "O 100%"}, {"frequency_cm-1": 478, "symmetry": "Bu (⊥ b)", "relative_intensity": 15, "raman_active": false, "kinetic_energy": "O 69%, Mn 21%"}, {"frequency_cm-1": 480, "symmetry": "Ag", "relative_intensity": null, "raman_active": true, "kinetic_energy": "O 100%"}, {"frequency_cm-1": 482, "symmetry": "Bg", "relative_intensity": null, "raman_active": true, "kinetic_energy": "O 95%", "motion": "stretches Mn–O"}, {"frequency_cm-1": 536, "symmetry": "Au (∥ b)", "relative_intensity": 11, "raman_active": false, "kinetic_energy": "O 93%", "motion": "stretches Ta–O"}, {"frequency_cm-1": 554, "symmetry": "Au (∥ b)", "relative_intensity": 3, "raman_active": false, "kinetic_energy": "O 96%", "motion": "stretches Ta–O and Mn–O"}, {"frequency_cm-1": 560, "symmetry": "Bu (⊥ b)", "relative_intensity": 96, "raman_active": false, "kinetic_energy": "O 95%", "motion": "stretches Ta–O and Mn–O"}, {"frequency_cm-1": 579, "symmetry": "Bu (⊥ b)", "relative_intensity": 100, "raman_active": false, "kinetic_energy": "O 94%", "motion": "stretches Ta–O"}, {"frequency_cm-1": 579, "symmetry": "Bg", "relative_intensity": null, "raman_active": true, "kinetic_energy": "O 100%", "motion": "stretches Ta–O and Mn–O"}, {"frequency_cm-1": 587, "symmetry": "Ag", "relative_intensity": null, "raman_active": true, "kinetic_energy": "O 100%", "motion": "stretches Ta–O and Mn–O"}, {"frequency_cm-1": 612, "symmetry": "Au (∥ b)", "relative_intensity": 90, "raman_active": false, "kinetic_energy": "O 99%", "motion": "stretches Ta–O"}, {"frequency_cm-1": 679, "symmetry": "Bg", "relative_intensity": null, "raman_active": true, "kinetic_energy": "O 99%", "motion": "stretches Ta–O and Mn–O"}, {"frequency_cm-1": 775, "symmetry": "Ag", "relative_intensity": null, "raman_active": true, "kinetic_energy": "O 100%", "motion": "stretches Ta–O and Mn–O"}, {"frequency_cm-1": 877, "symmetry": "Bg", "relative_intensity": null, "raman_active": true, "kinetic_energy": "O 99%", "motion": "stretches Ta–O"}]}, "ground_state": {"method": "r²SCAN+U", "program": "dft", "energy_above_hull_meV_per_atom": 13, "magnetic_order": "antiferromagnetic"}, "notes_on_the_results": {"notes": ["The second strongest line, at 560 cm⁻¹, is 96% as strong as the strongest, so a small error could make them change places.", "The Born charges, as means over directions and each element's atoms, are 2.43 for Ca, 3.86 for Mn, 6.96 for Ta and −2.61 for O. A line's dipole needn't follow from the mean Born charges, since their principal values run from −5.17 to −1.50 for O.", "The remaining notes are on the crystal's structure and ground state.", "The crystal lies 13 meV per atom above another structure of this formula, one built by analogy with a form of Ca₂CrTaO₆, in space group P-1."]}, "run_times": {"this_property": ["r²SCAN+U finite-difference Γ-point phonons with their ground state (40 atoms, 48 k-points, spin-polarised): 90 min on 16 vCPUs (AMD EPYC).", "r²SCAN+U single point with Berry-phase polarisation, 35 runs (40 atoms, 140 k-points, spin-polarised): 5.4 to 14 min each on 16 vCPUs (AMD EPYC), summing to 5.6 h.", "HSE06 single point (40 atoms, 16 k-points, spin-polarised): 12 min on 16 vCPUs (AMD EPYC).", "HSE06 DFPT permittivity and Born charges with their ground state (40 atoms, 16 k-points, spin-polarised): 56 min on 32 vCPUs (AMD EPYC).", "Together these used 147 vCPU-hours."]}}